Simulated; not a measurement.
{"formula": "Rb2UHfO6", "space_group": "Fm-3m", "property": "effective masses", "method": {"name": "r²SCAN without spin–orbit coupling or phonons, as the bare bands' conductivity masses, averaged over each edge's carriers at 300 K", "program": "The DFT code and BoltzTraP2 26.3.1"}, "notes": ["The distance to the next band is the least at one k-point, among the states within 0.1 eV of the edge.", "A density-of-states mass gives the effective density of states at 300 K, and can lie under the conductivity mass where a band isn't parabolic.", "Values are capped at 50 mₑ. A heavier mass is only rough, and the interpolation's noise can make it far too light.", "In reality an actinide's 5f bands are much changed by spin–orbit coupling and by correlation, which are left out, so the figures for any edge that is made of them are only a rough guide.", "Coordinates of k are in the reciprocal axes of the conventional cell.", "The remaining notes are on the crystal's structure and ground state.", "Where empty 5f levels set the gap, that in r²SCAN can be far narrower than a hybrid functional's, and we haven't tested it against measurement.", "With spin–orbit coupling a gap in r²SCAN is usually too narrow, so it needn't be nearer the real one than the gap without."], "caution": "Some of these results are doubtful; see the notes after them.", "structure": {"cell": {"a": 8.419}, "sites": [["Rb", "8c", 0.25, 0.25, 0.25], ["U", "4a", 0, 0, 0], ["Hf", "4b", 0.5, 0.5, 0.5], ["O", "24e", 0.2497, 0, 0]], "relaxed_in": "r²SCAN", "starting_structure": "a calculated one from the Alexandria database"}, "values": {"electron_mass_mₑ": "over 50", "electron_density_of_states_mass_mₑ": 45, "effective_density_of_conduction_states_at_300_K_per_cm3": 7.5e+21, "conduction_bottom_at": "Γ", "distance_to_the_next_conduction_band_eV": 0.49, "hole_mass_mₑ": 2.8, "hole_density_of_states_mass_mₑ": 22, "effective_density_of_valence_states_at_300_K_per_cm3": 2.6e+21, "valence_top_at": "near k = (1, 0.29, 0)", "distance_to_the_next_valence_band_eV": 0.0}, "ground_state": {"method": "r²SCAN", "program": "dft", "energy_above_hull_meV_per_atom": 30, "magnetic_order": "none"}, "notes_on_the_results": {"notes": ["Electrons, whose edge lies at Γ: 780 mₑ in all directions. Their density-of-states mass, with all bands and valleys, is 44.6 mₑ. At the edge's own wavevector, the next band lies 0.83 eV higher. Among the states within 0.1 eV of the edge, that vertical distance falls to about 0.49 eV.", "HSE06 puts the valence top at Γ, so the holes' masses may differ from these.", "With spin–orbit coupling the conduction bottom is at L, so the electrons' masses may differ from these."], "on_the_method": {"known_error": "We have no test on bands as narrow as its electrons', whose masses depend strongly on the functional, and whose real carriers often hop as small polarons."}}, "run_times": {"this_property": ["r²SCAN single point with band energies, 3 runs (10 atoms, 4×4×4 k-mesh): from 6 s (bands at 1 k-point) to 20 s (bands at 112 k-points) on 4 vCPUs (Intel Xeon), summing to 36 s.", "r²SCAN single point with band energies, 4 runs (10 atoms, 4×4×4 k-mesh): from 6 s (bands at 195 k-points) to 16 s (bands at 320 k-points) on 16 vCPUs (Intel Xeon), summing to 44 s.", "BoltzTraP2, band interpolation and Boltzmann transport (10 atoms, 5 bands, 555 irreducible k-points): 11 s on 4 vCPUs (AMD EPYC).", "Together these used 15 vCPU-minutes."]}}